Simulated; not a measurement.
{"formula": "GaO", "space_group": "Imm2", "property": "Pockels effect", "method": {"name": "r²SCAN perturbation theory for χ⁽²⁾, the Raman tensors, the Born charges and the vibrations at Γ, in a clamped cell at 0 K and at low optical frequency", "program": "The DFT code, with our own scripts for combining those by Veithen, Gonze and Ghosez's formula", "known_error": "In our tests on ten bulk crystals with gaps over 1.5 eV in r²SCAN, a main entry was typically 16% from the measured one and 0.6 to 1.3 times it, but three or four times off against films of AlN and GaN, and other entries were rougher."}, "notes": ["r is in Voigt's notation, with x, y and z along a, b and c. Symmetry gives the entries that aren't listed, and all change sign in the inverted crystal.", "Each largest value is over all polarisations of the light and directions of the field. The field's sense, which isn't given, is the one that makes r positive, and its parts' signs follow that.", "A field E changes the refractive index n by −n³rE/2.", "The remaining notes are on the crystal's structure and ground state.", "The crystal lies 37 meV per atom above another structure of this formula, one from our own calculations in space group Pbca.", "The gap in r²SCAN is typically 20 to 30% too narrow, by our tests."], "structure": {"cell": {"a": 3.082, "b": 8.15, "c": 4.87}, "sites": [["Ga", "4d", 0, 0.1488, 0], ["O", "4d", 0, 0.2507, 0.3504]], "relaxed_in": "r²SCAN", "starting_structure": "a calculated one from the Alexandria database"}, "values": {"largest_r_pm_per_V": 1.27, "largest_n3r_pm_per_V": 9.53, "largest_n3r_over_the_permittivity_along_the_field_pm_per_V": 1.35, "of_the_largest_r": {"light_polarised": "at θ = 42° from z and φ = 0° from x", "field": "at θ = 45° from z and φ = 0° from x", "electrons_part_pm_per_V": 0.76, "ions_part_pm_per_V": 0.51, "clamped_permittivity_along_the_field": 7.07, "vibrations_that_give_most": [{"frequency_cm-1": 143, "part_pm_per_V": 0.89, "kinetic_energy": "85% on O and 15% on Ga"}, {"frequency_cm-1": 565, "part_pm_per_V": -0.46, "kinetic_energy": "87% on O and 13% on Ga"}]}, "r_pm_per_V": {"r33": 0.97, "r51": 0.91, "r13": 0.79, "r23": 0.68, "r42": -0.15}, "electrons_parts_pm_per_V": {"r33": -0.17, "r51": 0.84, "r13": 0.73, "r23": 0.44, "r42": 0.56}, "ions_parts_pm_per_V": {"r33": 1.15, "r51": 0.07, "r13": 0.07, "r23": 0.24, "r42": -0.71}, "refractive_indices_for_light_polarised": {"along a": 2.03, "along b": 2.15, "along c": 1.889}}, "ground_state": {"method": "r²SCAN", "program": "dft", "energy_above_hull_meV_per_atom": 37, "magnetic_order": "none"}, "notes_on_the_results": {"notes": ["The electrons' response keeps r²SCAN's own gap, which is about 2.6 eV on its k-mesh, though a mesh can miss the band edges. The cell is clamped, as above its acoustic resonances, so the part that a piezoelectric strain adds is left out.", "The product n³r is largest for about the same light and field as r.", "The ratio of n³r to the clamped permittivity along the field is largest for about the same light and field as r."]}, "run_times": {"this_property": ["r²SCAN DFPT Raman tensors and χ⁽²⁾ with their ground state (4 atoms, 135 k-points, 1,080-point k-mesh for the density and further k-points of its own for the field's response): 92 s on 16 vCPUs (AMD EPYC).", "r²SCAN DFPT Γ-point phonons, permittivity and Born charges with their ground state (4 atoms, 240 k-points, further k-points of its own for the field's response): 57 s on 4 vCPUs (AMD EPYC).", "Together these used 28 vCPU-minutes."]}}